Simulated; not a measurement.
{"formula": "Ca4ZnCoSi4O14", "space_group": "P-4", "property": "band gap", "method": {"name": "HSE06, without phonons or spin–orbit coupling", "program": "dft", "known_error": "In our tests on 44 magnetic insulators of 3d metals, HSE06 missed the measured gap, mostly an edge of absorption, by 0.7 eV on average, and was usually too wide."}, "notes": ["The least direct gap is taken within one spin.", "Excitations within a partly filled d shell can absorb light far below this gap.", "The remaining notes are on the crystal's structure and ground state.", "r²SCAN+U can choose the wrong magnetic order, or give one to a crystal that really has none."], "caution": "The crystal's structure or ground state is in some doubt; see the notes after the results.", "values": {"band_gap_eV": 4.42, "gap_type": "between opposite spins", "valence_top_at": "M", "conduction_bottom_at": "Γ", "least_direct_gap_eV": 4.54, "least_direct_gap_at": "Γ", "sizes_of_the_largest_moments_within_atomic_spheres_μB": {"Co": 2.51}}, "structure": {"cell": {"a": 7.821, "c": 4.997}, "sites": [["Ca", "4h", 0.1682, 0.3311, 0.4977], ["Zn", "1a", 0, 0, 0], ["Co", "1c", 0.5, 0.5, 0], ["Si", "4h", 0.1403, 0.6414, 0.9321], ["O", "2g", 0, 0.5, 0.8157], ["O", "4h", 0.0807, 0.8148, 0.7785], ["O", "4h", 0.1424, 0.6419, 0.2517], ["O", "4h", 0.3137, 0.5834, 0.7768]], "relaxed_in": "r²SCAN+U (U = 2.3 eV on Co)", "starting_structure": "a calculated one from the Alexandria database"}, "ground_state": {"method": "r²SCAN+U", "program": "dft", "energy_above_hull_meV_per_atom": 11, "band_gap_eV": 3.61, "magnetic_order": "ferromagnetic", "kind_of_order_is_decided_in_this_method": false}, "notes_on_the_results": {"notes": ["The valence top is in the minority spin, and the conduction bottom in the other.", "The remaining notes are on the crystal's structure and ground state.", "The magnetic order is undecided, since the lowest states are too close to rank with confidence."]}, "run_times": {"this_property": ["HSE06 single point (24 atoms, 16 k-points, spin-polarised): 32 s on 16 vCPUs (AMD EPYC)."]}}